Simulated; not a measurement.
{"formula": "RbK2VO4", "space_group": "I-42m", "property": "orbital make-up of the electronic states", "method": {"name": "r²SCAN, with Löwdin's projections of the states", "program": "our DFT code", "known_error": "In our tests on 61 crystals, our DFT code and VASP agreed within 0.05 eV on a centre and 1 point on a share nine times in ten, but another choice of orbitals often changes a share by 10 to 60% of itself, and typically moves a centre by 0.1 eV, or by 0.3 for an early metal's d and 0.7 for a metal's p."}, "notes": ["Our DFT code projects the states on free atoms' orbitals, made orthogonal by Löwdin's method, and our own script averages over energy, so counts and shares are approximate.", "A shell's centre is the mean energy of the middle 80% of its filled states, over all its element's atoms, and its marks are the means around their 10% and 90% points. Its count includes its share of the bonds, so a formally empty shell has one too.", "What a shell has below the lowest energy that is counted, as in the 2s bands of N, O and F, is left out, so its count can be short.", "Energies are from the valence-band top, and states are counted down to −12 eV, or −17 for Rb 4p and K 3p. A shell may have gaps between its marks, so its centre is a mean and needn't be a level. Weight in a distant band can pull a mark far out, and the centre too.", "The shares of the highest filled and the lowest empty state are means over any states that are degenerate with them. Those within 0.3 eV can differ, since a flatter band nearby can outweigh that state.", "The rest of the states lies in shells that aren't named, such as most elements' outer s, or in no orbital, as between the atoms. Most metals' empty p shells aren't projected on, so their neighbours' counts and shares take in part of that weight.", "These states are calculated without spin–orbit coupling, which would split Rb 4p.", "The remaining notes are on the crystal's structure and ground state.", "In a chromate or an alkali metal's vanadate, the gap in r²SCAN can be too wide, as four were by 15 to 23% in our tests."], "structure": {"cell": {"a": 6.447, "c": 7.368}, "sites": [["Rb", "2a", 0, 0, 0], ["K", "4d", 0, 0.5, 0.25], ["V", "2b", 0, 0, 0.5], ["O", "8i", 0.1551, 0.1551, 0.3674]], "relaxed_in": "r²SCAN", "starting_structure": "a calculated one from the Alexandria database"}, "values": {"filled_shells": {"Rb 4p": {"electrons_per_atom": 6.0, "centre_eV": -9.69, "lower_mark_eV": -9.8, "upper_mark_eV": -9.6}, "K 3p": {"electrons_per_atom": 6.0, "centre_eV": -11.68, "lower_mark_eV": -12.0, "upper_mark_eV": -11.5}, "V 3d": {"electrons_per_atom": 3.0, "centre_eV": -2.38, "lower_mark_eV": -2.6, "upper_mark_eV": -2.2}, "O 2p": {"electrons_per_atom": 5.0, "centre_eV": -1.33, "lower_mark_eV": -2.5, "upper_mark_eV": -0.1}}, "shares_within_0.3_eV_of_the_valence_band_top_percent": {"O 2p": 97, "the rest": 3}, "shares_within_0.3_eV_of_the_conduction_band_bottom_percent": {"V 3d": 63, "O 2p": 23, "the rest": 15}, "shares_of_the_highest_filled_state_percent": {"O 2p": 97, "the rest": 3}, "shares_of_the_lowest_empty_state_percent": {"V 3d": 63, "O 2p": 17, "the rest": 20}}, "ground_state": {"method": "r²SCAN", "program": "our DFT code", "energy_above_hull_meV_per_atom": 38, "magnetic_order": "none"}, "notes_on_the_results": {"notes": ["The highest energy at which Rb 4p holds most of the states is −9.54 eV, and the next band begins 6.85 eV above that. The highest energy at which K 3p holds most of the states is −11.49 eV, and the next band begins 1.70 eV above that.", "The remaining notes are on the crystal's structure and ground state.", "Another structure of this formula, one from our own calculations in space group P2_1/m, lies 33 meV per atom below the crystal."]}, "run_times": {"this_property": ["Our DFT code, r²SCAN single point with density of states (8 atoms, 6×6×6 k-mesh, 12×12×12 k-mesh for the density of states): 51 s on 16 vCPUs (Intel Xeon)."]}}